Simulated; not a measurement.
{"material": "amorphous As₃₅Se₃₅Te₃₀", "family": "infrared chalcogenide glasses", "design": {"base": "As", "second": "Te", "second_percent": 30, "third": "Se", "third_percent": 35, "fourth": null, "fourth_percent": 0}, "nominal_atomic_percent": {"As": 35.0, "Se": 35.0, "Te": 30.0}, "method": "One cell of this glass, which learned potentials quenched from the melt and DFT then relaxed. One cell's values scatter about the glass's. The melts were cooled under a load, which was chosen to bring six trial glasses near their measured densities. So fast a quench leaves more disorder than a real glass has, and the composition may really crystallise or unmix. VASP then calculated the cells in r²SCAN+rVV10 at one k-point, without spin. A cell counts as relaxed if no force is over 0.15 eV/Å. A learned potential proposes how the ions follow a strain or a field, and directions in which it slides are pinned. That can leave one cell's modulus a fifth too high. The moduli are Voigt's averages, an upper bound. Neighbours are counted within 0.4 Å of the sum of their covalent radii but not across four-membered rings, and their means are over the atoms. The mean bond length averages each kind of bond's median. The formation energy is from the elements' crystals and molecules, whose runs had their own cutoff and k-meshes, with no correction. The electrons' responses are plain r²SCAN's. The spectrum is of independent electrons on a finer mesh, with the empty bands raised by HSE06's shift. Tauc's line is fitted where α is 100,000 to 400,000 per cm. The index is at 1550 nm, from that spectrum alone. The index leaves out the defects' absorption, below the Tauc gap or under 0.25 eV in r²SCAN. A nearly gapless cell's index can be a fifth from the others'.", "check_against_measurements": {"summary": "Against measurements on chalcogenide films and glasses, this method's mean error, and its root-mean-square error in a change, were: density 3% low and 4% (32 cases, and 1 with no value); Young's modulus 14% low and 20% (32 cases); index 7% high and 11% (18 cases); dielectric constant κ 4% high and 24% (8 cases, and 2 with no value); Tauc gap 22% low and 29% (27 cases). Over amorphous materials of all sorts, they were 1% high and 2% for 50 bond lengths, and 1% high and 13% for 53 coordination numbers. Between like materials the Tauc gap did no better than predicting no change. There were too few cases to judge dielectric constant κ. No formation energy or thermal conductivity was compared.", "properties": {"density": {"bar": "met", "least_change_taken_as_resolved": "10%"}, "Young's modulus": {"bar": "missed, with an error in a change of 20%, against a bar of 13% and 44% for predicting no change", "least_change_taken_as_resolved": "22%"}, "refractive index": {"bar": "missed, with an error in a change of 11%, against a bar of 3.5% and 22% for predicting no change", "least_change_taken_as_resolved": "13%"}, "mean bond length": {"bar": "missed, with an error in a change of 2.7% among films, against a bar of 2% and 22% for predicting no change", "least_change_taken_as_resolved": "4%"}, "mean coordination number": {"bar": "missed, with an error in a change of 13% (15% among films), against a bar of 10% and 69% for predicting no change", "least_change_taken_as_resolved": "17%"}}, "failed": {"Tauc gap, between like materials": "an error in a change of 29%, against a bar of 9% and 24% for predicting no change"}}, "atoms_in_the_cell": {"As": 36, "Se": 36, "Te": 31}, "density_g_per_cm3": 4.913, "youngs_modulus_gpa": 15.683, "mean_coordination": 2.388, "mean_bond_length_angstrom": 2.544, "formation_energy_ev_per_atom": 0.037, "refractive_index": 3.555, "tauc_gap_ev": 1.052, "bulk_modulus_gpa": 13.876, "shear_modulus_gpa": 5.979, "hse06_gap_between_levels_at_gamma_ev": 0.297, "failures": ["It gave no response to a field. Its gap in r²SCAN is under 0.25 eV, which is too narrow for a finite field."], "structure_from_the_learned_potential": {"cubic_cell_side_angstrom": 14.686, "positions_angstrom": {"As": [[13.477, 3.294, 8.753], [7.567, 10.042, 7.612], [10.819, 3.837, 5.768], [7.024, 14.401, 6.177], [5.78, 13.117, 11.611], [12.246, 0.377, 13.33], [4.992, 4.446, 10.426], [0.204, 9.626, 13.249], [11.695, 2.668, 10.397], [5.931, 10.318, 14.369], [9.558, 13.561, 3.8], [5.477, 2.531, 7.317], [7.508, 13.384, 0.809], [12.775, 13.145, 1.704], [2.77, 3.824, 6.115], [12.931, 9.212, 8.68], [2.753, 14.293, 10.617], [7.466, 7.089, 9.297], [12.18, 4.769, 14.679], [8.546, 4.291, 1.256], [4.282, 6.946, 5.405], [1.997, 10.724, 9.933], [7.127, 6.759, 13.375], [4.154, 13.004, 13.602], [10.613, 10.26, 1.115], [10.705, 6.232, 9.283], [4.003, 4.981, 12.657], [1.408, 3.528, 14.498], [2.957, 10.752, 4.309], [9.382, 0.406, 5.792], [6.834, 2.571, 12.543], [13.49, 8.487, 1.782], [3.995, 13.961, 2.68], [11.95, 11.537, 12.484], [5.823, 9.504, 11.031], [0.8, 5.875, 13.901]], "Se": [[13.338, 5.849, 12.843], [8.169, 8.973, 10.681], [2.881, 1.359, 2.815], [4.966, 2.085, 11.078], [6.618, 0.68, 8.365], [0.981, 9.162, 0.776], [12.1, 8.846, 14.453], [4.49, 4.55, 4.637], [7.098, 4.4, 7.287], [13.295, 2.198, 12.174], [14.149, 11.942, 13.437], [10.803, 4.761, 11.212], [1.897, 5.543, 11.684], [11.442, 8.298, 10.38], [5.749, 0.057, 14.515], [11.369, 0.162, 2.77], [6.249, 11.531, 1.757], [8.128, 7.776, 7.069], [2.832, 7.621, 3.612], [11.649, 13.699, 11.431], [12.625, 11.463, 9.206], [9.702, 2.656, 4.056], [6.472, 5.141, 0.383], [5.138, 7.861, 9.361], [7.633, 0.02, 2.846], [2.725, 4.572, 1.531], [2.449, 14.56, 12.979], [5.331, 11.567, 9.806], [6.261, 10.639, 5.673], [12.101, 11.15, 2.842], [7.283, 11.698, 12.836], [5.795, 1.585, 5.162], [10.521, 12.187, 14.347], [7.762, 8.822, 14.61], [7.303, 4.511, 11.122], [4.766, 7.244, 13.1]], "Te": [[3.969, 9.872, 6.609], [12.987, 5.705, 7.971], [12.268, 1.845, 6.84], [6.547, 7.344, 3.117], [4.438, 2.711, 1.24], [9.87, 10.915, 6.749], [0.173, 13.611, 3.308], [0.3, 7.869, 4.658], [10.835, 7.414, 3.368], [2.019, 12.514, 1.57], [12.12, 8.259, 5.688], [0.396, 12.896, 10.396], [14.648, 13.362, 7.71], [3.497, 13.251, 5.153], [2.576, 6.064, 7.418], [1.664, 1.849, 9.783], [14.11, 2.345, 1.083], [8.575, 9.036, 3.918], [13.658, 5.825, 1.922], [9.621, 13.38, 7.913], [1.997, 0.617, 7.326], [9.308, 3.23, 7.867], [7.927, 4.888, 3.768], [2.682, 10.305, 12.423], [8.616, 0.894, 11.61], [13.873, 2.386, 3.987], [0.601, 8.532, 9.73], [9.851, 1.3, 14.057], [0.417, 4.544, 5.106], [0.471, 10.615, 5.123], [9.961, 6.308, 0.281]]}}, "structure_relaxed_by_dft": {"cubic_cell_side_angstrom": 14.75, "positions_angstrom": {"As": [[13.656, 3.134, 8.507], [7.953, 10.267, 7.737], [10.948, 4.05, 5.58], [6.946, 14.456, 5.944], [5.55, 13.209, 11.666], [12.362, 0.237, 13.224], [5.098, 4.214, 10.621], [0.069, 9.623, 13.193], [11.888, 2.289, 10.114], [5.875, 10.431, 14.534], [9.574, 13.715, 3.543], [5.595, 2.589, 7.215], [7.388, 13.602, 0.577], [12.845, 13.066, 1.681], [2.696, 3.943, 6.139], [12.293, 9.061, 9.017], [2.453, 14.313, 10.784], [7.764, 7.328, 9.64], [12.519, 4.512, 0.143], [8.378, 4.313, 1.194], [4.402, 7.025, 5.659], [1.547, 10.82, 9.805], [7.153, 6.88, 13.565], [3.987, 13.013, 13.696], [10.564, 10.321, 1.156], [10.704, 5.785, 9.434], [3.989, 5.142, 12.684], [1.862, 3.853, 14.433], [3.111, 10.311, 4.463], [9.306, 0.423, 5.58], [6.858, 2.564, 13.011], [13.49, 8.626, 1.645], [4.013, 14.095, 2.998], [11.687, 11.479, 12.476], [5.759, 9.657, 11.097], [0.86, 6.057, 13.752]], "Se": [[13.52, 5.265, 12.857], [8.157, 9.302, 10.983], [2.793, 1.399, 2.909], [4.945, 1.998, 11.59], [6.631, 0.622, 8.176], [0.855, 9.458, 0.73], [12.086, 8.906, 14.446], [4.5, 4.678, 4.726], [7.225, 4.448, 7.516], [13.61, 1.625, 11.695], [13.996, 11.922, 13.168], [10.951, 4.225, 11.251], [1.977, 5.82, 11.562], [11.229, 7.797, 10.816], [5.368, 0.084, 14.664], [11.651, 0.085, 2.894], [6.393, 11.734, 1.769], [8.662, 7.967, 7.485], [3.064, 7.878, 3.815], [11.264, 13.671, 11.538], [12.041, 11.279, 9.664], [10.232, 2.931, 3.621], [6.316, 5.347, 0.513], [5.433, 7.974, 9.323], [7.804, 0.285, 2.526], [2.872, 4.732, 1.659], [2.186, 14.524, 13.164], [5.118, 11.685, 9.834], [6.448, 10.578, 5.879], [12.096, 11.122, 2.904], [7.127, 11.8, 12.876], [6.041, 1.77, 5.01], [10.452, 12.311, 14.626], [7.653, 8.887, 0.155], [7.368, 4.383, 11.433], [4.819, 7.403, 13.02]], "Te": [[4.175, 9.823, 6.861], [13.092, 5.633, 8.27], [12.411, 1.995, 6.439], [6.631, 7.242, 3.452], [4.508, 2.798, 1.514], [9.9, 11.195, 6.258], [0.174, 13.497, 3.301], [14.701, 8.114, 4.79], [10.841, 7.141, 3.063], [2.259, 12.488, 1.787], [12.069, 8.243, 5.526], [14.74, 13.034, 10.267], [14.641, 14.04, 7.629], [3.488, 13.237, 5.439], [2.395, 6.212, 7.419], [2.011, 1.978, 9.993], [14.512, 2.5, 0.775], [8.805, 8.877, 3.905], [13.916, 5.986, 1.839], [10.287, 13.611, 7.479], [2.409, 0.422, 7.462], [9.416, 3.162, 7.607], [8.093, 4.77, 3.794], [2.466, 10.389, 12.237], [8.523, 0.73, 12.135], [14.095, 2.496, 3.667], [0.052, 8.648, 9.861], [10.321, 1.733, 13.996], [0.424, 4.648, 5.006], [0.714, 10.695, 5.508], [9.944, 6.236, 0.298]]}}, "run_times": ["melt and quench on a learned NEP in LAMMPS, and an anneal on PET-MAD-S 1.6, 6 runs (97 to 103 atoms): 970 to 1,230 s each on 4 vCPUs (AMD EPYC).", "r²SCAN+rVV10 relaxation in VASP, 6 runs (97 to 103 atoms): 638 to 3,373 s each on 16 vCPUs (AMD EPYC, Intel Xeon).", "r²SCAN response to a field in VASP (97 atoms): 1,353 s on 16 vCPUs (Intel Xeon).", "r²SCAN+rVV10 force constants in VASP (97 atoms): 674 s on 16 vCPUs (AMD EPYC).", "r²SCAN+rVV10 elastic constants in VASP, 6 runs (97 to 103 atoms): 923 to 2,077 s each on 16 vCPUs (AMD EPYC).", "HSE06 levels in VASP, 4 runs (97 to 103 atoms): 212 to 247 s each on 16 vCPUs (AMD EPYC).", "r²SCAN optical spectrum in VASP, 4 runs (97 to 103 atoms): 332 to 824 s each on 16 vCPUs (AMD EPYC, Intel Xeon).", "r²SCAN response to a field in VASP, with no result, 3 runs: 113 to 13,853 s each on 16 vCPUs (AMD EPYC, Intel Xeon)."]}